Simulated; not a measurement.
{"formula": "Mg6In2Ga", "space_group": "P-62m", "property": "orbital make-up of the electronic states", "method": {"name": "r²SCAN, with Löwdin's projections of the states", "program": "our DFT code", "known_error": "In our tests on 61 crystals, our DFT code and VASP agreed within 0.05 eV on a centre and 1 point on a share nine times in ten, but another choice of orbitals often changes a share by 10 to 60% of itself, and typically moves a centre by 0.1 eV, or by 0.3 for an early metal's d and 0.7 for a metal's p."}, "notes": ["Our DFT code projects the states on free atoms' orbitals, made orthogonal by Löwdin's method, and our own script averages over energy, so counts and shares are approximate.", "A shell's centre is the mean energy of the middle 80% of its filled states, over all its element's atoms, and its marks are the means around their 10% and 90% points. Its count includes its share of the bonds, so a formally empty shell has one too.", "Energies are from the Fermi level, and states are counted down to −17 eV. A shell may have gaps between its marks, so its centre is a mean and needn't be a level. Weight in a distant band can pull a mark far out, and the centre too.", "Densities of states are of both spins, and are converged to about 5%, except beside narrow peaks and in dips. Those at the Fermi level are averaged over about 0.1 eV, so beside a steep edge they take in its tail.", "These states are calculated without spin–orbit coupling, which would split In 5p."], "caution": "Some of these results are doubtful; see the notes after them.", "values": {"filled_shells": {"In 5s": {"electrons_per_atom": 1.6, "centre_eV": -5.73, "lower_mark_eV": -7.8, "upper_mark_eV": -2.0}, "In 5p": {"electrons_per_atom": 3.5, "centre_eV": -2.46, "lower_mark_eV": -5.4, "upper_mark_eV": -0.5}, "Ga 4s": {"electrons_per_atom": 1.6, "centre_eV": -6.5, "lower_mark_eV": -8.5, "upper_mark_eV": -2.5}, "Ga 4p": {"electrons_per_atom": 3.7, "centre_eV": -2.49, "lower_mark_eV": -5.1, "upper_mark_eV": -0.6}}, "states_at_the_fermi_level_per_eV_per_atom": 0.3, "mean_states_per_eV_per_atom_in_ranges_from_the_fermi_level": {"−1.5 to 0 eV": 0.35, "−0.3 to 0 eV": 0.32, "0 to 0.3 eV": 0.28, "0 to 1.5 eV": 0.33}, "shares_at_the_fermi_level_percent": {"In 5p": 37, "Ga 4p": 14, "In 5s": 5, "Ga 4s": 3, "the rest": 41}, "states_at_the_fermi_level_per_eV_per_atom_of_its_element": {"In 5s": 0.067, "In 5p": 0.49, "Ga 4s": 0.077, "Ga 4p": 0.38}}, "structure": {"cell": {"a": 7.995, "c": 3.532}, "sites": [["Mg", "3f", 0.2674, 0, 0], ["Mg", "3g", 0.6292, 0, 0.5], ["In", "2c", "1/3", "2/3", 0], ["Ga", "1b", 0, 0, 0.5]], "relaxed_in": "r²SCAN", "starting_structure": "a calculated one from the Alexandria database"}, "ground_state": {"method": "r²SCAN", "program": "our DFT code", "energy_above_hull_meV_per_atom": 0, "magnetic_order": "none"}, "notes_on_the_results": {"notes": ["Within 1.5 eV of the Fermi level the density of states, per eV and atom and averaged over about 0.1 eV, is highest (0.49) at the upper end of that range. Within 1.5 eV of the Fermi level it is lowest (0.26) at +0.30 eV.", "The rest of the states lies in shells that aren't named, such as most elements' outer s, or in no orbital, as between the atoms. At the Fermi level it is so large that the named shells are a poor description. Most metals' empty p shells aren't projected on, so their neighbours' counts and shares take in part of that weight."]}, "run_times": {"this_property": ["Our DFT code, r²SCAN single point with density of states (9 atoms, 250 k-points, 1,900-point k-mesh for the density of states): 16 s on 16 vCPUs (AMD EPYC)."]}}